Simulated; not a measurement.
{"formula": "Y2ZrIr2In3", "space_group": "Amm2", "property": "Mössbauer parameters", "of": {"nucleus": "193Ir"}, "method": {"name": "r²SCAN", "program": "dft", "known_error": "These runs use's own PAW data, which differ from the ground state's."}, "notes": ["Spin–orbit coupling is left out, which can move the gradients at and beside Ir and In. In our tests it moved some heavy elements' by next to nothing, and Bi's in Bi₂Se₃ by over half."], "values": {"sites": {"Ir": {"isomer_shift_mm_per_s": 1.58, "quadrupole_splitting_mm_per_s": 4.45, "Vzz_1e21_V_per_m2": 27.2, "asymmetry": 0.62, "Vzz_axis": "along a"}}}, "structure": {"cell": {"a": 3.517, "b": 13.088, "c": 7.641}, "sites": [["Y", "4d", 0, 0.2101, 0], ["Zr", "2a", 0, 0, 0.3582], ["Ir", "4e", 0.5, 0.1557, 0.2942], ["In", "2b", 0.5, 0, 0.0217], ["In", "4e", 0.5, 0.1143, 0.6686]], "relaxed_in": "r²SCAN", "starting_structure": "a calculated one from the Open Quantum Materials Database"}, "ground_state": {"method": "r²SCAN", "program": "dft", "energy_above_hull_meV_per_atom": 64, "magnetic_order": "none"}, "notes_on_the_results": {"notes": ["The parameters are for atoms at rest. Velocities are for the γ ray of 73 keV. The splitting has the sign of eQVzz, for the ground level's tabulated quadrupole moment Q of +751 mb (Stone, IAEA, INDC(NDS)-0833, 2021).", "By Löwdin's projections in the DFT code, Ir's d orbitals hold 8.14 electrons, and dxy + dx²−y² − (dxz + dyz)/2 − dz² is +0.04, with z along the axis of Vzz. These counts move charge from anions to cations, so they compare only between sites with like neighbours, and to about 0.03 electron. A positive imbalance makes Vzz more positive, but uneven p orbitals, which aren't counted, often outweigh it.", "The isomer shift is against Ir metal, from the density at the nucleus by a straight line that is fitted to the measured shifts of 7 sites. So few sites make the known error itself unsure, and five of them are complex ions, which we calculated in salts of our own choice."]}, "run_times": {"this_property": ["r²SCAN single point with electric field gradients (8 atoms, 2,304 k-points): 2.7 min on 4 vCPUs (Intel Xeon).", "r²SCAN single point with electric field gradients on a coarser k-mesh as a check (8 atoms, 1,080 k-points): 2.2 min on 4 vCPUs (Intel Xeon).", "r²SCAN single point (8 atoms, 528 k-points): 46 s on 4 vCPUs (AMD EPYC).", "Together these used 23 vCPU-minutes."]}}